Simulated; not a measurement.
{"formula": "Ni6Si2P", "space_group": "P-62m", "property": "optical response and colour of a metal", "method": {"name": "r²SCAN", "program": "dft", "known_error": "In our tests on 21 metals, its reflectance near 633 nm missed the measured one by 4 percentage points in the median, but by 19 to 28 in copper, TiN and AuAl₂, and in an earlier test by 38 in VN."}, "notes": ["The spectrum is that of independent particles, without local fields or spin–orbit coupling. The free electrons' damping isn't calculated, but taken as 0.1 eV. The transitions between bands are smeared by 0.1 eV, and their lifetimes, which would smooth peaks and dips, are left out.", "A reflectance is a flat surface's at normal incidence, and the colour is that of its mirror reflection in daylight. They and ε are means over polarisations. The film is free-standing and has that mean ε, and the sunlight is AM1.5G. The sphere is far smaller than the wavelength, and a value for a range is a mean over photon energy.", "The lowest plasmon is taken as the first energy at which ε₁ rises through zero with an ε₂ under 2, or under 5 if that zero is sharp. The strongest peak of energy loss can lie far higher. Over 8 eV ε₁ often grazes zero, so the plasmon can be many eV wide, and another zero could have counted. Its energy hasn't been tested against measurement."], "values": {"unscreened_plasma_energy_of_free_electrons_eV": 4.0, "least_unscreened_plasma_energy_over_polarisations_eV": 3.63, "polarisation_of_plasmon_and_onset": "across c", "lowest_plasmon_eV": 21.32, "interband_onset_eV": null, "reflectance_percent": {"450 nm": 51, "550 nm": 55, "633 nm": 59, "650 nm": 60}, "permittivity_at_633_nm": {"ε1": -3.7, "ε2": 26}, "interband_ε2": {"0.5 eV": 8.0, "0.75 eV": 14, "1 eV": 22, "1.25 eV": 30, "1.5 eV": 37, "2 eV": 24, "3 eV": 11, "5 eV": 7.9}, "plasmonic_quality_−ε1/ε2_at_633_nm": 0.14, "colour_CIELAB": {"L*": 80, "a*": 1, "b*": 5, "C*": 5}, "sunlight_absorbed_by_an_opaque_piece_percent": 44, "daylight_through_a_10_nm_film_percent": 22, "width_of_hyperbolic_range_eV": 0.0, "absorption_of_a_small_sphere_in_water_um2_per_um3": {"400 to 700 nm": 16, "700 to 1350 nm": 3.2}, "mean_interband_ε2_from_800_to_2500_nm": 23}, "structure": {"cell": {"a": 5.989, "c": 3.15}, "sites": [["Ni", "3f", 0.2584, 0, 0], ["Ni", "3g", 0.6076, 0, 0.5], ["Si", "2c", "1/3", "2/3", 0], ["P", "1b", 0, 0, 0.5]], "relaxed_in": "r²SCAN", "starting_structure": "a guess, made by putting other elements into another crystal's structure, and relaxing or resizing it with learned potentials"}, "ground_state": {"method": "r²SCAN", "program": "dft", "energy_above_hull_meV_per_atom": 0, "magnetic_order": "none"}, "notes_on_the_results": {"notes": ["The free electrons' plasma energy is 4.00 eV (4.2 across c and 3.6 along c). The plasmon is given for light polarised across c, where the crystal conducts best. That polarisation's ε₁ first rises through zero at 0.71 eV, but with an ε₂ of 8.2 that is too damped to count as a plasmon. The lowest zero that is sharp, or has little loss, is the plasmon at 21.32 eV.", "Up to 8 eV, the mean ε₂ of the transitions between bands has local peaks of 39 at 1.6 eV and 11 at 4.2 eV. For light polarised across c, the ε₂ of the transitions between bands is already over 1 at 0.3 eV, the lowest energy that is looked at, so no onset is given. A clear window, in which it stays under 1 just above the plasmon, is looked for only where the plasmon lies under 5 eV.", "At 633 nm, by axis, ε is −4.8 + 31i across c and −1.5 + 16i along c. Depending on the polarisation, it reflects 63% across c and 52% along c, a contrast of 12 points by the unrounded values.", "Between 0.5 and 5 eV, a small sphere of it in water absorbs with its most prominent peak at 3.60 eV, where its cross-section for each volume is 37 μm² per μm³ and ε is 0.92 + 7.7i. By 5 eV that cross-section has risen further, to 45. The sphere's plasmon needs ε₁ near −3.5 and a small ε₂.", "From 2.11 eV to 2.51 eV, ε₁ is negative for one polarisation and positive for another, and that is the widest of several such stretches. But to count as hyperbolic it has to be larger in size than ε₂ in both, and no such range is 0.05 eV wide. Within that stretch it comes nearest at 2.24 eV, where ε is −4.8 + 21i across c and 1.4 + 16i along c."]}, "run_times": {"this_property": ["r²SCAN single point with independent-particle optics (9 atoms, 896 k-points, 63 empty bands): 57 min on 4 vCPUs (AMD EPYC)."]}}